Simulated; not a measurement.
{"formula": "YAl3N4", "space_group": "Cm", "property": "quasiparticle band gap", "method": {"name": "G₀W₀ from r²SCAN, without phonons or spin–orbit coupling, but for the values that name the coupling", "program": "dft", "known_error": "In our tests on 44 semiconductors without heavy atoms, none an oxide, G₀W₀ from r²SCAN missed the measured band gap by 0.15 eV on average, and was more often too wide."}, "notes": ["For the gap with spin–orbit coupling, each band edge is moved as the coupling moves it in r²SCAN.", "Excitons absorb light below this gap: by some tens of meV in a covalent semiconductor, by up to several tenths of an eV in an oxide, and by 1 to 4 eV where molecular ions or separate groups, such as NO₂⁻ or VO₄³⁻, hold them.", "The DFT code gives the quasiparticle levels, and our own scripts extrapolate them in plane waves and k-points and interpolate them onto a denser mesh of k-points.", "Coordinates of k are in the reciprocal axes of the conventional cell."], "values": {"band_gap_eV": 4.1, "gap_type": "indirect", "valence_top_at": "zone-boundary point k = (0.5, 0.5, −0.5)", "conduction_bottom_at": "Γ", "least_direct_gap_eV": 4.68, "least_direct_gap_at": "Γ", "numerical_error_eV": 0.07, "quasiparticle_weight_at_valence_top": 0.78, "quasiparticle_weight_at_conduction_bottom": 0.82, "gap_between_the_same_states_in_r²SCAN_eV": 2.99, "gap_between_the_same_states_with_bare_exchange_eV": 10.6, "band_gap_with_spin_orbit_eV": 4.1, "least_direct_gap_with_spin_orbit_eV": 4.68}, "structure": {"cell": {"a": 11.845, "b": 3.27, "c": 5.734, "beta": 118.32}, "sites": [["Y", "2a", 0, 0, 0], ["Al", "2a", 0.236, 0, 0.8851], ["Al", "2a", 0.4981, 0, 0.4855], ["Al", "2a", 0.7509, 0, 0.4139], ["N", "2a", 0.0531, 0, 0.6809], ["N", "2a", 0.3038, 0, 0.2897], ["N", "2a", 0.5733, 0, 0.2668], ["N", "2a", 0.7878, 0, 0.784]], "relaxed_in": "r²SCAN", "starting_structure": "an ordered model of a disordered alloy, made by putting other elements into a structure from the Materials Project or the Crystallography Open Database and relaxing it with the learned potential PET-OMat"}, "ground_state": {"method": "r²SCAN", "program": "dft", "energy_above_hull_meV_per_atom": 276, "band_gap_eV": 2.99, "magnetic_order": "none"}, "notes_on_the_results": {"notes": ["On 80 k-points, with the screening and the empty bands cut off at 100 eV, G₀W₀'s gap is an unconverged 3.78 eV. Extrapolating the mesh, from 48 and 80 points, changes that by +0.01 eV. Extrapolating the basis, by runs with harder PAW files and cutoffs of up to 260 eV on a coarser mesh, and by a remainder that is fitted to higher cutoffs in small cells, changes it by +0.31 eV. An edge lies between the mesh's points, where the correction is interpolated. The numerical error is about ±0.07 eV, mostly from the basis.", "Spin–orbit coupling changes r²SCAN's gap by under 0.02 eV."]}, "run_times": {"this_property": ["G₀W₀@r²SCAN quasiparticle energies with their ground state, 6 runs (8 atoms): from 5 s (6 k-points, 242 bands, 100 eV screening cutoff) to 40 s (80 k-points, 242 bands, 100 eV screening cutoff) on 4 vCPUs (AMD EPYC), summing to 2.1 min.", "r²SCAN single point with band energies, 2 runs (8 atoms, 96 k-points): 3 s (bands at 1 k-point) and 14 s (bands at 33 k-points) on 4 vCPUs.", "r²SCAN+SOC single point with band energies (8 atoms, 96 k-points, with a search for the band edges over many further k-points): 29 s on 4 vCPUs (Intel Xeon Platinum 8175M).", "Together these used 11 vCPU-minutes."]}}